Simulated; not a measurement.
{"material": "amorphous SiO₂/largely crystalline HfO₂ with an oxide layer of 75% Ga and 25% Ge", "family": "dipole layers between amorphous silica and largely crystalline hafnia", "design": {"dopant": "Ge", "codopant": "Ga", "share": 75}, "added_cations_1e14_per_cm2": {"Ga": 5.44, "Ge": 1.81}, "method": "Learned potentials made this structure. NEP89 quenched the two films, and PET-MAD relaxed them, and then, with every mass set to 25 u, melted the middle of the stack at 5000 K, held it at 3200 K for 4.5 ps, cooled it to 1400 K in 9 ps and then to 100 K, and relaxed it. r²SCAN at 500 eV (PAW, Γ point, dipole correction) then relaxed it for up to 12 steps, towards 0.12 eV/Å. Atoms tagged 0 stayed where the potentials put them, and those tagged 2 moved as one body. The undoped stacks' and crystalline oxides' values were calculated beforehand in the DFT code, with the same PAW files. A threshold shift is the vacuum step of a blank, which is the same stack with a layer of HfO₂, less this stack's.", "check_against_measurements": "This method missed its check: for six elements, differences between mean shifts were 0.32 V off, where 0.25 was allowed and predicting no change gives 0.44. That supports a large change's direction, and not its size. The other quantities are unchecked. No measured shift was compared for Ga. No measured shift was compared for Ge.", "limits": "There is no silicon channel, gate metal or fixed charge, and the layer was put at the interface by hand. The potentials have no explicit long-range electrostatics. PET-MAD's energies favour large dipoles more than r²SCAN's do, so it probably exaggerates differences between layers. The slab's free faces can set its gap. The melt's height is fixed by an assumed volume for each oxide, which the added thickness mostly repeats.", "note": "This is one small glass. Its step scatters from glass to glass by 0.6 to 1.2 V, depending on the layer, so only the mean of many is a prediction. A state's shares are as the DFT code divides it among the atoms, and another division would give other shares.", "zero_of_the_shifts": "The blank only adds HfO₂ to HfO₂, which should shift nothing, yet its vacuum step lies 0.26 ± 0.05 V from that of the stack with no layer, for an unknown cause. So the zero of these shifts is unsure by about that much, and those from the blank were mostly more negative than the measured ones.", "threshold_shift_of_all_cells_V": {"mean": 0.175, "standard_error": 0.072, "cells": 128, "mean_from_the_stack_with_no_layer": 0.44}, "r2SCAN": {"vacuum_step_hafnia_less_silica_eV": -2.005, "slab_gap_eV": 3.68, "highest_filled_state_shares": {"O": 0.95, "Si": 0.03, "Hf": 0.0, "Ge": 0.0, "Ga": 0.01}, "lowest_empty_state_shares": {"O": 0.53, "Si": 0.01, "Hf": 0.13, "Ge": 0.0, "Ga": 0.32}, "threshold_shift_V": 1.089, "largest_force_left_eV_per_angstrom": 0.108, "dopants": {"Ga": {"effective_coordination_number": 4.37, "oxygen_bond_angstrom": 1.916, "share_of_its_oxygens_on_Si": 0.33, "share_of_its_oxygens_on_Hf": 0.71}, "Ge": {"effective_coordination_number": 3.93, "oxygen_bond_angstrom": 1.742, "share_of_its_oxygens_on_Si": 0.12, "share_of_its_oxygens_on_Hf": 0.75}}, "Si_O_Si_bridges": 40, "oxygens_on_one_Si": 16, "O_O_bonds": 0}, "structure_from_the_learned_potentials": {"cell_angstrom": [10.5, 10.5, 29.0], "elements": "O O O O O O O O O O Si O O Si O Si O Si Si Si O O Si O Si Si O O O O O O O O O Si Si Si Si O O O O Si Si Si Si O O O O O O Si O Si Si Si O Si Si O O O Si O O O O O O O O O Hf O O Hf O O O O Hf Hf O Hf Hf O O O O O O O Hf Hf Hf O O O Hf O O O O Hf O O O O O Hf Hf O O O O Hf O O O Hf Hf O O Hf Hf O O O Hf O Hf O O Hf Hf O Hf O Hf O O O Ge O O Ge O O O O O O Ga Ga O Ga O Ga Ga O Ga O O", "tags": "111111010110011001101100110001111110100000001100101011010100010101000000212212122222111121121111122112211112221212222211212122112222211111212211111111111111111111111", "positions_angstrom": [[2.161, 5.17, 15.238], [2.686, 6.567, 13.017], [9.177, 10.099, 10.722], [1.258, 0.377, 10.073], [9.721, 5.279, 11.307], [5.422, 2.635, 11.835], [4.453, 9.65, 6.875], [7.994, 1.316, 12.161], [8.537, 1.467, 6.426], [8.272, 7.259, 10.335], [3.882, 5.663, 12.367], [7.376, 3.233, 5.113], [0.946, 4.693, 7.115], [5.975, 5.676, 14.731], [6.299, 0.045, 10.658], [6.876, 3.673, 9.037], [5.668, 2.308, 6.638], [6.804, 2.41, 12.669], [1.478, 1.981, 10.385], [7.638, 4.477, 6.154], [7.512, 4.715, 10.07], [6.985, 2.124, 9.473], [7.037, 1.801, 5.899], [3.736, 7.984, 8.934], [3.824, 2.597, 12.315], [10.331, 10.262, 9.617], [4.227, 7.091, 6.527], [0.634, 2.072, 6.707], [2.06, 8.692, 7.009], [7.51, 9.054, 12.302], [0.149, 6.255, 14.015], [4.06, 5.996, 10.766], [7.779, 3.639, 12.888], [0.272, 2.345, 11.393], [2.067, 7.707, 15.322], [10.15, 5.696, 7.139], [7.282, 7.604, 11.59], [1.544, 3.213, 7.445], [5.978, 0.838, 9.286], [6.539, 0.26, 5.522], [0.088, 8.867, 8.841], [5.784, 6.479, 8.504], [7.687, 3.846, 7.652], [4.573, 2.698, 7.764], [3.041, 1.486, 19.062], [4.842, 7.038, 9.756], [0.469, 8.68, 7.259], [9.09, 5.178, 6.014], [5.82, 7.725, 10.862], [5.279, 3.87, 8.679], [10.332, 3.44, 13.94], [10.352, 9.984, 6.483], [2.943, 2.054, 11.079], [7.745, 10.364, 11.414], [9.738, 0.863, 8.614], [1.716, 6.497, 14.326], [5.798, 6.813, 6.897], [8.804, 5.747, 10.068], [4.536, 1.378, 8.72], [9.944, 0.983, 7.013], [3.575, 8.362, 7.345], [5.246, 5.804, 13.266], [6.461, 5.6, 6.068], [5.229, 4.455, 15.526], [6.073, 9.755, 6.738], [6.166, 1.606, 13.92], [9.519, 5.755, 8.632], [6.605, 8.215, 6.586], [3.15, 3.108, 7.104], [6.627, 10.364, 8.154], [1.504, 2.949, 9.032], [10.481, 7.232, 6.742], [4.564, 1.372, 22.069], [10.179, 4.288, 16.574], [1.062, 8.094, 23.459], [1.059, 9.347, 21.876], [6.227, 8.096, 20.034], [6.31, 5.509, 22.358], [2.543, 2.909, 16.111], [1.064, 6.622, 22.071], [6.31, 4.134, 23.829], [8.058, 9.349, 21.876], [9.811, 5.511, 22.359], [4.563, 2.842, 23.46], [5.804, 7.07, 15.515], [10.169, 1.172, 18.673], [8.254, 4.082, 16.524], [10.234, 8.912, 16.261], [8.061, 6.625, 22.068], [7.72, 8.33, 17.656], [9.696, 2.963, 19.497], [1.064, 4.096, 21.879], [1.093, 9.991, 18.355], [7.069, 9.974, 15.545], [9.097, 5.208, 13.165], [0.875, 8.77, 19.854], [3.54, 1.14, 15.577], [2.813, 1.694, 23.886], [2.811, 4.135, 23.837], [3.222, 0.751, 17.654], [8.16, 4.468, 19.674], [9.806, 1.696, 23.886], [2.813, 6.946, 23.887], [3.903, 8.095, 17.872], [8.109, 2.295, 15.725], [5.806, 8.761, 16.489], [10.296, 1.295, 16.713], [6.311, 9.386, 23.834], [8.062, 1.377, 22.06], [4.561, 6.624, 22.067], [1.646, 2.345, 19.235], [9.809, 0.26, 22.359], [2.3, 8.972, 16.764], [6.31, 6.943, 23.886], [9.811, 6.945, 23.885], [4.567, 9.348, 21.874], [4.558, 4.097, 21.878], [2.811, 0.26, 22.359], [9.505, 8.031, 19.434], [4.409, 2.487, 19.231], [1.06, 1.372, 22.076], [4.574, 9.088, 19.748], [4.563, 8.093, 23.458], [9.912, 10.405, 20.261], [2.812, 9.386, 23.828], [8.061, 2.844, 23.455], [6.262, 1.418, 18.52], [8.144, 0.611, 18.481], [8.061, 4.101, 21.873], [6.316, 1.692, 23.883], [8.06, 8.094, 23.46], [9.81, 4.137, 23.83], [6.314, 0.257, 22.358], [7.601, 5.254, 14.997], [9.899, 0.401, 13.942], [9.456, 7.417, 17.545], [7.746, 9.286, 19.574], [7.284, 3.237, 18.259], [1.061, 2.845, 23.463], [3.11, 0.272, 20.176], [2.812, 5.507, 22.363], [9.806, 9.387, 23.831], [2.799, 7.968, 20.124], [2.663, 5.106, 20.151], [10.475, 0.024, 15.527], [9.977, 5.317, 20.254], [5.693, 9.954, 18.175], [6.856, 1.171, 15.428], [1.776, 0.043, 15.468], [6.258, 0.304, 20.288], [6.206, 4.983, 20.155], [5.504, 1.596, 16.544], [3.385, 4.138, 12.536], [1.203, 7.344, 18.103], [2.846, 6.596, 18.765], [0.942, 3.688, 15.41], [3.834, 5.167, 17.994], [9.936, 1.922, 12.926], [8.439, 5.644, 17.986], [0.827, 3.939, 20.024], [3.593, 4.492, 16.285], [3.534, 1.76, 13.674], [4.463, 4.331, 19.777], [4.137, 9.666, 15.757], [7.681, 6.554, 12.737]]}, "structure_after_r2SCAN": {"cell_angstrom": [10.5, 10.5, 29.0], "elements": "O O O O O O O O O O Si O O Si O Si O Si Si Si O O Si O Si Si O O O O O O O O O Si Si Si Si O O O O Si Si Si Si O O O O O O Si O Si Si Si O Si Si O O O Si O O O O O O O O O Hf O O Hf O O O O Hf Hf O Hf Hf O O O O O O O Hf Hf Hf O O O Hf O O O O Hf O O O O O Hf Hf O O O O Hf O O O Hf Hf O O Hf Hf O O O Hf O Hf O O Hf Hf O Hf O Hf O O O Ge O O Ge O O O O O O Ga Ga O Ga O Ga Ga O Ga O O", "tags": "111111010110011001101100110001111110100000001100101011010100010101000000212212122222111121121111122112211112221212222211212122112222211111212211111111111111111111111", "positions_angstrom": [[1.989, 5.501, 15.255], [2.57, 6.751, 12.968], [9.108, 10.077, 10.679], [1.192, 0.42, 10.164], [9.707, 5.4, 11.311], [5.385, 2.866, 11.792], [4.453, 9.65, 6.875], [7.865, 1.352, 12.005], [8.537, 1.467, 6.426], [8.21, 7.295, 10.266], [3.758, 5.815, 12.348], [7.376, 3.233, 5.113], [0.946, 4.693, 7.115], [5.812, 5.918, 14.73], [6.214, 0.017, 10.644], [6.876, 3.673, 9.037], [5.668, 2.308, 6.638], [6.784, 2.495, 12.549], [1.408, 2.04, 10.418], [7.638, 4.477, 6.154], [7.52, 4.71, 10.077], [6.983, 2.124, 9.482], [7.037, 1.801, 5.899], [3.736, 7.984, 8.934], [3.778, 2.776, 12.29], [10.31, 10.262, 9.628], [4.227, 7.091, 6.527], [0.634, 2.072, 6.707], [2.06, 8.692, 7.009], [7.473, 9.071, 12.285], [0.021, 6.556, 13.939], [3.998, 6.054, 10.749], [7.975, 3.564, 12.829], [0.189, 2.467, 11.382], [1.879, 8.04, 15.214], [10.15, 5.696, 7.139], [7.227, 7.651, 11.521], [1.544, 3.213, 7.445], [5.978, 0.838, 9.286], [6.539, 0.26, 5.522], [0.088, 8.867, 8.841], [5.784, 6.479, 8.504], [7.687, 3.846, 7.652], [4.573, 2.698, 7.764], [2.729, 1.887, 19.024], [4.822, 7.047, 9.733], [0.469, 8.68, 7.259], [9.09, 5.178, 6.014], [5.766, 7.776, 10.828], [5.279, 3.87, 8.679], [10.317, 3.729, 13.917], [10.352, 9.984, 6.483], [2.88, 2.152, 11.112], [7.684, 10.367, 11.368], [9.738, 0.863, 8.614], [1.584, 6.778, 14.267], [5.798, 6.813, 6.897], [8.778, 5.787, 10.048], [4.536, 1.378, 8.72], [9.944, 0.983, 7.013], [3.575, 8.362, 7.345], [5.102, 5.991, 13.266], [6.461, 5.6, 6.068], [5.066, 4.742, 15.588], [6.073, 9.755, 6.738], [6.131, 1.78, 13.824], [9.519, 5.755, 8.632], [6.605, 8.215, 6.586], [3.15, 3.108, 7.104], [6.627, 10.364, 8.154], [1.504, 2.949, 9.032], [10.481, 7.232, 6.742], [4.201, 1.787, 22.007], [9.96, 4.624, 16.536], [0.698, 8.508, 23.396], [0.696, 9.762, 21.813], [5.869, 8.496, 20.009], [5.947, 5.924, 22.296], [2.37, 3.226, 16.12], [0.701, 7.037, 22.009], [5.947, 4.549, 23.766], [7.695, 9.764, 21.814], [9.448, 5.926, 22.296], [4.2, 3.257, 23.398], [5.65, 7.331, 15.485], [9.858, 1.558, 18.624], [8.036, 4.386, 16.518], [9.994, 9.265, 16.221], [7.698, 7.04, 22.006], [7.421, 8.654, 17.618], [9.379, 3.376, 19.408], [0.701, 4.511, 21.816], [0.807, 10.388, 18.314], [6.807, 10.226, 15.527], [9.073, 5.39, 13.149], [0.556, 9.182, 19.802], [3.32, 1.429, 15.564], [2.45, 2.109, 23.824], [2.448, 4.55, 23.775], [3.038, 1.093, 17.67], [7.805, 4.877, 19.616], [9.443, 2.11, 23.824], [2.45, 7.361, 23.824], [3.603, 8.433, 17.836], [7.856, 2.59, 15.781], [5.535, 9.036, 16.46], [10.061, 1.66, 16.678], [5.948, 9.801, 23.772], [7.699, 1.792, 21.998], [4.198, 7.039, 22.005], [1.333, 2.749, 19.158], [9.446, 0.674, 22.297], [2.003, 9.281, 16.689], [5.947, 7.358, 23.823], [9.448, 7.36, 23.822], [4.204, 9.763, 21.811], [4.195, 4.512, 21.815], [2.448, 0.675, 22.296], [9.191, 8.44, 19.372], [4.088, 2.892, 19.197], [0.697, 1.787, 22.013], [4.235, 9.504, 19.683], [4.2, 8.508, 23.396], [9.578, 10.811, 20.206], [2.448, 9.801, 23.765], [7.698, 3.258, 23.392], [5.933, 1.793, 18.438], [7.825, 0.997, 18.417], [7.698, 4.516, 21.81], [5.953, 2.107, 23.821], [7.697, 8.509, 23.397], [9.447, 4.552, 23.768], [5.95, 0.672, 22.296], [7.422, 5.446, 14.915], [9.596, 0.791, 13.942], [9.17, 7.78, 17.509], [7.386, 9.67, 19.492], [6.955, 3.606, 18.248], [0.698, 3.26, 23.401], [2.746, 0.685, 20.15], [2.449, 5.922, 22.301], [9.443, 9.802, 23.769], [2.47, 8.367, 20.074], [2.296, 5.503, 20.087], [10.219, 0.387, 15.488], [9.62, 5.722, 20.2], [5.466, 10.271, 18.125], [6.669, 1.428, 15.394], [1.52, 0.386, 15.441], [5.884, 0.71, 20.216], [5.857, 5.408, 20.104], [5.271, 1.888, 16.441], [3.274, 4.292, 12.539], [0.892, 7.716, 18.041], [2.535, 6.977, 18.723], [0.775, 4.002, 15.444], [3.572, 5.55, 17.978], [9.667, 2.296, 12.86], [8.149, 5.997, 17.907], [0.484, 4.348, 19.95], [3.411, 4.809, 16.289], [3.529, 1.981, 13.681], [4.13, 4.727, 19.729], [3.869, 9.962, 15.749], [7.564, 6.564, 12.642]]}, "run_times": ["melt and quench of 2 cells with the learned potential PET-MAD, 64 runs (165 atoms): 2,608 to 5,691 s each on 4 vCPUs (AMD EPYC, Intel Xeon).", "r²SCAN relaxation, 128 runs (165 atoms): 103 to 816 s each on 16 vCPUs (AMD EPYC, Intel Xeon).", "HSE06 single point, 4 runs (165 atoms): 396 to 759 s each on 16 vCPUs (AMD EPYC)."]}